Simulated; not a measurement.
{"formula": "Tl3AtBr2", "space_group": "Immm", "property": "band gap", "method": {"name": "HSE06, without phonons or spin–orbit coupling, but for the values that name the coupling", "program": "dft", "known_error": "In our tests on ten halides of Tl or Pb, HSE06 without spin–orbit coupling missed the measured gap by 0.3 eV on average, either way."}, "notes": ["The change that spin–orbit coupling makes to the gap is from HSE06 made self-consistent with it.", "In our tests on five halides of Tl or Pb, HSE06's gap with the coupling was 0.4 to 1.0 eV narrower than the measured one.", "Coordinates of k are in the reciprocal axes of the conventional cell.", "The remaining notes are on the crystal's structure and ground state.", "Nearly all the compounds of At from which the hull is built are copies of like elements' compounds, so a missing competing phase is likelier than usual.", "Spin–orbit coupling, left out unless a result names it, is strong in At. In our r²SCAN tests it raised four astatides' formation energies by 0.2 eV per At atom, lowered KAtF₄'s by as much, and narrowed the astatides' gaps by up to 0.9 eV."], "structure": {"cell": {"a": 4.795, "b": 6.797, "c": 14.227}, "sites": [["Tl", "2a", 0, 0, 0], ["Tl", "4i", 0, 0, 0.3183], ["At", "2d", 0.5, 0, 0.5], ["Br", "4j", 0.5, 0, 0.1618]], "relaxed_in": "r²SCAN+rVV10", "starting_structure": "a guess, made by putting other elements into another crystal's structure, with its cell estimated from like compounds, by learned potentials and a fit to DFT's volumes"}, "values": {"band_gap_eV": 2.25, "gap_type": "direct", "valence_top_at": "zone-boundary point k = (0.5, 0.5, 0)", "conduction_bottom_at": "zone-boundary point k = (0.5, 0.5, 0)", "least_direct_gap_eV": 2.25, "band_gap_with_spin_orbit_eV": 1.77, "gap_type_with_spin_orbit": "indirect, but nearly direct", "least_direct_gap_with_spin_orbit_eV": 1.79}, "ground_state": {"method": "r²SCAN+rVV10", "program": "dft", "energy_above_hull_meV_per_atom": 40, "band_gap_eV": 1.9, "band_gap_with_spin_orbit_eV": 1.46, "magnetic_order": "none"}, "notes_on_the_results": {"notes": ["The conduction bands are as low at the zone-boundary point k = (0, 0.5, 0.5), to within 0.01 eV."]}, "run_times": {"this_property": ["HSE06 single point with band energies, 2 runs (6 atoms): 10 s (16 k-points, bands at 1 k-point) and 28 s (48 k-points, bands at 5 k-points) on 16 vCPUs.", "HSE06+SOC single point with band energies (6 atoms, 16 k-points, bands at 1 k-point): 2.0 min on 16 vCPUs (Intel Xeon).", "Together these used 43 vCPU-minutes."]}}